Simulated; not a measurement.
{"formula": "C18H36B20Cu2", "space_group": "P-1", "property": "orbital make-up of the electronic states", "method": {"name": "r²SCAN+rVV10, with Löwdin's projections of the states", "program": "our DFT code", "known_error": "In our tests on 61 crystals, our DFT code and VASP agreed within 0.05 eV on a centre and 1 point on a share nine times in ten, but another choice of orbitals often changes a share by 10 to 60% of itself, and typically moves a centre by 0.1 eV, or by 0.3 for an early metal's d and 0.7 for a metal's p."}, "notes": ["Our DFT code projects the states on free atoms' orbitals, made orthogonal by Löwdin's method, and our own script averages over energy, so counts and shares are approximate.", "A shell's centre is the mean energy of the middle 80% of its filled states, over all its element's atoms, and its marks are the means around their 10% and 90% points. Its count includes its share of the bonds, so a formally empty shell has one too.", "Energies are from the valence-band top, and states are counted down to −12 eV, or −17 for B 2p and C 2p. A shell may have gaps between its marks, so its centre is a mean and needn't be a level. Weight in a distant band can pull a mark far out, and the centre too.", "The shares of the highest filled and the lowest empty state are means over any states that are degenerate with them. Those within 0.3 eV can differ, since a flatter band nearby can outweigh that state.", "The rest of the states lies in shells that aren't named, such as most elements' outer s, or in no orbital, as between the atoms. Most metals' empty p shells aren't projected on, so their neighbours' counts and shares take in part of that weight.", "The remaining notes are on the crystal's structure and ground state.", "In a crystal of molecules, the gap in r²SCAN+rVV10 was typically 35 to 45% narrower than by G₀W₀ in our tests."], "structure": {"cell": {"a": 6.773, "b": 9.246, "c": 11.294, "alpha": 92.35, "beta": 94.69, "gamma": 105.55}, "sites": [["Cu", "2i", 0.2369, 0.3026, 0.2865], ["B", "2i", 0.2454, 0.2652, 0.6994], ["B", "2i", 0.2629, 0.3009, 0.5476], ["B", "2i", 0.2966, 0.6167, 0.4124], ["B", "2i", 0.3147, 0.6531, 0.262], ["B", "2i", 0.3358, 0.1448, 0.6028], ["B", "2i", 0.3417, 0.4517, 0.6591], ["B", "2i", 0.3902, 0.8043, 0.3727], ["B", "2i", 0.4594, 0.1989, 0.7485], ["B", "2i", 0.4631, 0.3887, 0.7822], ["B", "2i", 0.4872, 0.2582, 0.5033], ["C", "2i", 0.0793, 0.8281, 0.7853], ["C", "2i", 0.0506, 0.2262, 0.0244], ["C", "2i", 0.0674, 0.0913, 0.2413], ["C", "2i", 0.0894, 0.7609, 0.8942], ["C", "2i", 0.2038, 0.1555, 0.0523], ["C", "2i", 0.2161, 0.0901, 0.1611], ["C", "2i", 0.2452, 0.6762, 0.9219], ["C", "2i", 0.3942, 0.5069, 0.3186], ["C", "2i", 0.4885, 0.4391, 0.5448], ["H", "2i", 0.0611, 0.0276, 0.32], ["H", "2i", 0.041, 0.2737, 0.9386], ["H", "2i", 0.083, 0.2291, 0.738], ["H", "2i", 0.123, 0.2992, 0.4759], ["H", "2i", 0.142, 0.5619, 0.4541], ["H", "2i", 0.1938, 0.8263, 0.7237], ["H", "2i", 0.1603, 0.6224, 0.1974], ["H", "2i", 0.1716, 0.5551, 0.9182], ["H", "2i", 0.321, 0.7078, 1.0118], ["H", "2i", 0.2369, 0.0202, 0.5711], ["H", "2i", 0.2607, 0.5499, 0.6628], ["H", "2i", 0.3129, 0.1496, -0.0114], ["H", "2i", 0.331, 0.0305, 0.1815], ["H", "2i", 0.2909, 0.8908, 0.3855], ["H", "2i", 0.3619, 0.6952, 0.859], ["H", "2i", 0.4503, 0.1124, 0.8244], ["H", "2i", 0.4643, 0.4467, 0.8781], ["H", "2i", 0.4999, 0.2274, 0.4013]], "relaxed_in": "r²SCAN+rVV10", "starting_structure": "a measured one from the Crystallography Open Database"}, "values": {"filled_shells": {"Cu 3d": {"electrons_per_atom": 9.7, "centre_eV": -0.95, "lower_mark_eV": -2.7, "upper_mark_eV": -0.2}, "B 2p": {"electrons_per_atom": 2.3, "centre_eV": -4.64, "lower_mark_eV": -10.2, "upper_mark_eV": -2.4}, "C 2p": {"electrons_per_atom": 3.1, "centre_eV": -5.67, "lower_mark_eV": -11.5, "upper_mark_eV": -1.9}, "H 1s": {"electrons_per_atom": 0.8, "centre_eV": -4.8, "lower_mark_eV": -8.3, "upper_mark_eV": -2.6}}, "shares_within_0.3_eV_of_the_valence_band_top_percent": {"Cu 3d": 55, "C 2p": 24, "B 2p": 5, "H 1s": 3, "the rest": 13}, "shares_within_0.3_eV_of_the_conduction_band_bottom_percent": {"C 2p": 80, "B 2p": 4, "H 1s": 3, "Cu 3d": 2, "the rest": 11}, "shares_of_the_highest_filled_state_percent": {"Cu 3d": 50, "C 2p": 26, "B 2p": 6, "H 1s": 3, "the rest": 14}, "shares_of_the_lowest_empty_state_percent": {"C 2p": 76, "B 2p": 6, "H 1s": 4, "Cu 3d": 2, "the rest": 13}}, "ground_state": {"method": "r²SCAN+rVV10", "program": "our DFT code", "energy_above_hull_meV_per_atom": 143, "magnetic_order": "none"}, "notes_on_the_results": {"notes": ["The remaining notes are on the crystal's structure and ground state.", "Its volume ends 7% smaller than in the measured structure from which it began. The calculation leaves out thermal and zero-point expansion."]}, "run_times": {"this_property": ["Our DFT code, r²SCAN+rVV10 single point with density of states (76 atoms, 36 k-points, 315-point k-mesh for the density of states): 4.1 min on 16 vCPUs (Intel Xeon)."]}}